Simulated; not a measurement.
{"formula": "CsNdTa2O7", "space_group": "P4/mmm", "property": "elastic stiffness", "method": {"name": "r²SCAN, from the stresses under strains of about 1% with the atoms relaxed, at 0 K", "program": "our DFT code", "known_error": "In our tests of r²SCAN on semiconductors and insulators without moments, the bulk modulus was typically 6% from the measured one (167 crystals), and the shear modulus 4%, mostly too high (57)."}, "notes": ["The constants are the independent ones, in Voigt's notation, with x along a and y in the plane of a and b.", "The first three moduli are a polycrystal's, as Hill's means of Reuss's and Voigt's bounds, and they give the sound speeds and the Debye temperature. The hydrostatic bulk modulus is a single crystal's, in the limit of zero pressure. The minimum conductivity is Cahill's estimate of what vibrations alone would carry in the same solid fully disordered, at high temperature, and isn't the crystal's.", "An elastically stable crystal can still have unstable vibrations.", "With 4f held in the core, any softening from those electrons' order or their response to a strain is left out. In our tests on 19 such crystals of trivalent lanthanides, eight of them elements, the bulk modulus was typically 4% from the measured one.", "The values leave out spin–orbit coupling.", "The remaining notes are on the crystal's structure and ground state.", "Nd is calculated as trivalent, with its 4f electrons held in the core, so their moment and levels are left out. Its PAW file is pslibrary's, regenerated with an added f projector that was set by agreement with VASP.", "The gap in r²SCAN is usually too narrow, but the 4f levels that are left out, above all Pr's and Tb's, can really lie inside a wide gap, and make the real one narrower still.", "The ground state's values with spin–orbit coupling are our DFT code's without it, plus the changes that VASP finds in r²SCAN, since our DFT code can't add it with our PAW files that hold 4f electrons in the core."], "caution": "Some of these results are doubtful; see the notes after them.", "structure": {"cell": {"a": 3.882, "c": 11.376}, "sites": [["Cs", "1a", 0, 0, 0], ["Nd", "1b", 0, 0, 0.5], ["Ta", "2h", 0.5, 0.5, 0.3036], ["O", "1d", 0.5, 0.5, 0.5], ["O", "2h", 0.5, 0.5, 0.1467], ["O", "4i", 0, 0.5, 0.3417]], "relaxed_in": "r²SCAN", "starting_structure": "a calculated one from the Open Quantum Materials Database"}, "values": {"bulk_modulus_GPa": 85.8, "shear_modulus_GPa": 49.3, "young_modulus_GPa": 124, "poisson_ratio": 0.26, "elastically_stable": true, "elastic_constants_GPa": {"C11": 263, "C12": 14.2, "C13": 45.9, "C33": 96.6, "C44": 26.5, "C66": 64.9}, "density_g_per_cm3": 7.27, "hydrostatic_bulk_modulus_GPa": 78.7, "bulk_modulus_bounds_GPa": [78.7, 92.8], "shear_modulus_bounds_GPa": [40.5, 58.1], "universal_anisotropy_index": 2.4, "bulk_over_shear_modulus": 1.74, "young_moduli_along_x_y_z_GPa": [241, 241, 81.4], "linear_compressibilities_along_x_y_z_per_TPa": [2.24, 2.24, 8.22], "longitudinal_sound_speed_km_per_s": 4.56, "transverse_sound_speed_km_per_s": 2.6, "mean_sound_speed_km_per_s": 2.89, "debye_temperature_K": 345, "minimum_lattice_thermal_conductivity_W_per_m_K": 0.87}, "ground_state": {"method": "r²SCAN", "program": "our DFT code", "energy_above_hull_meV_per_atom": 32, "magnetic_order_without_4f_moments": "none"}, "notes_on_the_results": {"notes": ["The crystal is so anisotropic that its polycrystal's shear modulus, and what follows from that, is only a rough guide."]}, "run_times": {"this_property": ["Our DFT code, r²SCAN relaxation in a fixed cell for the elastic constants, 3 runs (11 atoms, 128 k-points): from 14 s (6 steps) to 18 s (5 steps) on 16 vCPUs (AMD EPYC), summing to 47 s.", "Our DFT code, r²SCAN relaxation in a fixed cell for the elastic constants, 2 runs (11 atoms, 128 k-points): 18 s (3 steps) and 34 s (6 steps) on 4 vCPUs (AMD EPYC).", "Together these used 16 vCPU-minutes."]}}